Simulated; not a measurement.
{"fragment": "CH3CNC", "formula": "C3H3N", "face": "δ-Ni₂Si(100)", "about": "Part of a network of reactions for the thermal atomic layer deposition of Ni2Si on itself. The slab was cut from the crystal at rev-vdW-DF2's lattice (a = 5.016, b = 3.715, c = 7.040 Å), and is 6.9 Å thick, with its lowest 44% of atoms held and Ni outermost. In rev-vdW-DF2 it had the lowest surface energy, by only 1 to 3%, of 57 endings of 9 low-index faces that aren't polar, each in its smallest cell, at chemical potentials midway between those of the film's equilibria with its two neighbouring solids. In rev-vdW-DF2's tests of this slab with Cl, CO and an adatom, a finer k-mesh than the energies' moved an energy of adsorption by up to 0.007 eV (0.5%), a wider cell (where the site was the same) by 0.009 eV (0.7%), and more held layers by 0.07 eV (5.0%), where the percentages are of those energies' mean size. The film is taken to be this form of the crystal, though it may grow in another, or be amorphous.", "method": "Plane-wave PAW DFT. rev-vdW-DF2 made the structures and vibrations, from starts that learned potentials proposed, and r²SCAN+rVV10, optB88-vdW and RPBE are single points on those structures. optB88-vdW is close kin to rev-vdW-DF2, so their agreement shows little, and RPBE has no dispersion, so it binds large fragments too weakly. A star marks what is adsorbed. Each fragment is alone in its cell on a clean face, where a film that grows is crowded and rough. Energies are electronic, with no zero-point energy unless they say so. The slab is Ni48Si24, with its lowest 32 atoms held, in a cell of 1.05 nm² by 25 Å, with a dipole correction. Its k-mesh is 2×2 shifted for structures and 3×3 for energies, which are extrapolated from a Gaussian smearing of 0.2 eV. Each energy had a search for lower electronic states. rev-vdW-DF2's also tested for a magnet, and the other methods have spin only where it found one. Free molecules and solids were relaxed in rev-vdW-DF2 too, in cells and meshes of their own, and each method has one cutoff for them and the slab. Atoms count as bonded within 1.22 times the sum of their covalent radii plus 0.1 Å, and hollows of different stacking aren't told apart. Wavenumbers are with the slab held still, so by the reduced mass the stretch of a bond to one of its atoms is too low, by up to about half where that atom is much the lighter.", "search": "The learned potential PET-MAD relaxed 112 starts, which were made by docking it at random sites. It then tried 64 changes to the lowest. Another learned potential relaxed 144 more starts. DFT relaxed 5 of the proposed structures.", "known_errors": ["Against 9 binding energies of H, O and small molecules on Ru, Rh and Ir, derived from measurements, the mean absolute error was 0.33 eV (29% of the mean size) in rev-vdW-DF2, 0.49 (43%) in r²SCAN+rVV10, 0.33 (29%) in optB88-vdW and 0.29 (25%) in RPBE. In rev-vdW-DF2, all of them were too strong. RPBE's error is mostly that of NH₃ and two alkanes, which it binds too weakly or not at all. In rev-vdW-DF2, 7 differences between them of over 0.2 eV (0.61 on average) were 25% off, and 100% had the right sign. So rev-vdW-DF2 missed our pass mark (0.2 eV and 25%, with differences under 50% off and 85% right in sign). Trends between faces are barely tested. No measured case had a halogen, a precursor or a large ligand, or was on Mo or a compound.", "A random 75 early fragments were searched again, about three times as hard and from another seed. In rev-vdW-DF2 that found a state over 0.1 eV lower (3% of a mean formation energy) in 6 of them, by at most 0.8 eV. The larger ones among them had had about 50 to 65 starts on PET-MAD, where later ones have 112."], "first_starts_that_became_something_else_on_PET-MAD": {"CH3C(C)N*": 1}, "formation_energy_eV": {"reaction": "3 CH4(g) + NH3(g) → CH3CNC* + 6 H2(g)", "rev-vdW-DF2": 4.36, "r²SCAN+rVV10": 4.69, "optB88-vdW": 4.42, "RPBE": 5.61, "range": "1.25 eV, 26% of their mean size (0.33 eV without RPBE)", "signs": "agree"}, "in_rev-vdW-DF2": {"bonded": "C to 3 Ni and 1 Si; N to 1 Ni; C to 1 Ni and 1 Si", "bonds_to_the_slab_Å": {"C1–Ni(s)": [1.86, 2.05, 2.05], "C1–Si(s)": [2.13], "N2–Ni(s)": [2.05], "C3–Si(s)": [1.92], "C3–Ni(s)": [2.08]}, "own_bonds_Å": {"C1–N2": 1.32, "N2–C3": 1.38, "C3–C4": 1.5, "C4–H5": 1.1, "C4–H6": 1.1, "C4–H7": 1.1}, "bader_charge_e": -1.34, "bader_charges_e": {"C1": -0.09, "N2": -1.12, "C3": -0.24, "C4": 0.04, "H5": 0.02, "H6": 0.03, "H7": 0.03}, "work_function_eV": {"clean": 4.95, "with_it": 4.79}, "d_band_centre_of_the_bonded_atoms_when_clean_eV": -1.52, "largest_move_of_a_slab_atom_Å": 0.17, "wavenumbers_cm-1": "108 173 176 228 297 314 361 442 457 581 904 982 1093 1220 1281 1350 1414 1421 2929 2990 3024", "poses_and_their_eV_above_it_on_the_structures_mesh": [["C to 2 Ni (×2)", -0.03], ["C to 3 Ni and 1 Si; N to 1 Ni; C to 1 Ni and 1 Si", 0.0], ["C to 1 Ni; N to 1 Ni; C to 1 Ni and 1 Si", 0.01], ["C to 1 Ni; N to 1 Ni; C to 2 Ni", 0.09], ["C to 1 Ni (×2)", 0.1]], "structure_Å": "C1 0.00 0.00 0.61; N2 0.26 -0.90 1.53; C3 0.41 -2.23 1.21; C4 0.79 -3.18 2.31; H5 1.09 -4.15 1.90; H6 -0.08 -3.34 2.96; H7 1.61 -2.77 2.93; Ni(s) -0.48 -0.53 -1.32; Si(s) 1.14 1.18 -0.76; Ni(s) 1.67 -1.05 0.05; Ni(s) -1.10 1.39 0.05; Si(s) -0.02 -2.74 -0.59"}, "run_times": ["a search for a fragment's poses with the learned potential PET-MAD (79 atoms): 530 s on 16 vCPUs (AMD EPYC).", "relaxations with a learned potential, and not DFT (79 atoms): 23 s on one shared H100.", "rev-vdW-DF2 relaxation of a slab, 6 runs (72 to 79 atoms): 23 to 176 s each on 16 vCPUs (AMD EPYC, Intel Xeon).", "rev-vdW-DF2 single point on a slab, with a search for lower electronic states, 4 runs (72 to 79 atoms): 17 to 611 s each on 16 vCPUs (AMD EPYC, Intel Xeon).", "r²SCAN+rVV10 single point on a slab, with a search for lower electronic states, 2 runs (72 to 79 atoms): 100 to 171 s each on 16 vCPUs (AMD EPYC).", "optB88-vdW single point on a slab, with a search for lower electronic states, 2 runs (72 to 79 atoms): 37 to 50 s each on 16 vCPUs (AMD EPYC).", "RPBE single point on a slab, with a search for lower electronic states, 2 runs (72 to 79 atoms): 30 to 39 s each on 16 vCPUs (AMD EPYC).", "rev-vdW-DF2 force constants of an adsorbate by finite differences in the DFT code, 2 runs (79 atoms): 395 to 583 s each on 16 vCPUs (AMD EPYC, Intel Xeon)."]}